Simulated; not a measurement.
{"material": "amorphous Si₅₃Al₄₇ oxynitride with 25% N", "family": "silicate glasses and oxynitrides", "design": {"base": "Si", "second": "Al", "second_percent": 47, "third": null, "third_percent": 0, "fourth": null, "fourth_percent": 0, "nitrogen": 25}, "nominal_atomic_percent": {"Al": 18.3, "N": 15.27, "O": 45.8, "Si": 20.63}, "method": "One cell of this glass, which learned potentials quenched from the melt and DFT then relaxed. One cell's values scatter about the glass's. Springs kept the hot anions from pairing. So fast a quench leaves more disorder than a real glass has, and the composition may really crystallise or unmix. VASP then calculated the cells in r²SCAN+rVV10 at one k-point, without spin. A cell counts as relaxed if no force is over 0.15 eV/Å. A learned potential proposes how the ions follow a strain or a field, and directions in which it slides are pinned. That can leave one cell's modulus a fifth too high. The moduli are Voigt's averages, an upper bound. Neighbours are counted within 1.32 times the cation's usual distance to its three nearest anions, and their means are over the cations. The mean bond length averages each kind of bond's median. The formation energy is from the elements' crystals and molecules, whose runs had their own cutoff and k-meshes, with no correction. The electrons' responses are plain r²SCAN's. The spectrum is of independent electrons on a finer mesh, with the empty bands raised by HSE06's shift. Tauc's line is fitted where α is 30,000 to 200,000 per cm, and no gap is given where it ends well below the cells' lowest transitions. The index is at 633 nm, from ε∞ in a finite field, with that spectrum's dispersion.", "check_against_measurements": {"summary": "Against measurements on dense films and bulk glasses of oxides and oxynitrides, this method's mean error, and its root-mean-square error in a change, were: density 1% low and 5% (45 cases); Young's modulus 18% low and 21% (29 cases); index 1% high and 3% (34 cases); dielectric constant κ 3% low and 37% (76 cases); Tauc gap 13% low and 23% (31 cases, and 1 with no value). Over amorphous materials of all sorts, they were 1% high and 2% for 50 bond lengths, and 1% high and 13% for 53 coordination numbers. No formation energy or thermal conductivity was compared.", "properties": {"density": {"bar": "met", "least_change_taken_as_resolved": "12%"}, "Young's modulus": {"bar": "missed, with an error in a change of 21% (23% among films), against a bar of 11% and 64% for predicting no change", "least_change_taken_as_resolved": "26%"}, "refractive index": {"bar": "missed, with an error in a change of 4.1% among films, against a bar of 3.5% and 19% for predicting no change", "least_change_taken_as_resolved": "7%"}, "dielectric constant κ": {"bar": "missed, with an error in a change of 37% (45% among films), against a bar of 15% and 90% for predicting no change", "least_change_taken_as_resolved": "45%"}, "Tauc gap": {"bar": "missed, with an error in a change of 23%, against a bar of 9% and 39% for predicting no change", "least_change_taken_as_resolved": "26%"}, "mean bond length": {"bar": "missed, with an error in a change of 2.7% among films, against a bar of 2% and 22% for predicting no change", "least_change_taken_as_resolved": "4%"}, "mean coordination number": {"bar": "missed, with an error in a change of 13% (15% among films), against a bar of 10% and 69% for predicting no change", "least_change_taken_as_resolved": "17%"}}}, "atoms_in_the_cell": {"Al": 18, "N": 16, "O": 45, "Si": 21}, "density_g_per_cm3": 2.73, "youngs_modulus_gpa": 131.468, "mean_coordination": 4.077, "mean_bond_length_angstrom": 1.736, "formation_energy_ev_per_atom": -2.487, "bulk_modulus_gpa": 93.434, "shear_modulus_gpa": 51.944, "failures": [], "structure_from_the_learned_potential": {"cubic_cell_side_angstrom": 10.726, "positions_angstrom": {"Al": [[0.486, 5.482, 8.111], [9.304, 6.795, 9.548], [3.167, 1.232, 7.534], [5.938, 0.139, 8.201], [8.122, 4.128, 8.026], [5.068, 5.243, 1.702], [4.6, 2.264, 5.386], [2.782, 4.362, 7.48], [7.12, 8.323, 8.02], [9.586, 5.073, 3.724], [5.328, 4.063, 7.793], [9.593, 2.064, 10.06], [1.754, 3.562, 10.326], [6.973, 8.806, 5.366], [4.661, 9.96, 5.558], [9.011, 6.288, 6.184], [1.16, 10.62, 6.48], [6.613, 4.741, 5.142]], "N": [[6.219, 6.517, 2.463], [9.606, 0.189, 10.178], [3.033, 2.391, 4.428], [7.817, 6.496, 10.695], [1.307, 1.288, 7.598], [1.994, 4.91, 9.159], [7.807, 9.911, 4.244], [5.898, 7.192, 8.675], [4.212, 5.446, 7.522], [4.028, 2.869, 7.097], [4.272, 0.437, 8.752], [6.583, 4.328, 9.285], [9.299, 5.635, 7.948], [9.281, 2.598, 7.848], [3.09, 0.079, 5.949], [5.632, 0.751, 5.076]], "O": [[0.762, 4.223, 0.882], [4.63, 1.986, 2.375], [7.875, 7.664, 6.366], [7.26, 1.621, 3.01], [2.78, 10.661, 3.187], [1.896, 2.37, 2.135], [3.741, 6.87, 3.142], [0.798, 0.513, 4.864], [8.191, 2.82, 10.63], [3.099, 7.391, 9.226], [5.599, 6.114, 5.007], [8.259, 1.547, 5.463], [10.332, 1.921, 1.138], [8.241, 8.279, 2.069], [6.806, 4.144, 6.776], [0.928, 3.942, 7.111], [2.448, 6.317, 0.787], [6.088, 9.484, 6.842], [5.665, 1.918, 10.483], [5.827, 3.431, 4.218], [1.097, 7.001, 2.802], [1.057, 9.069, 7.243], [2.86, 8.692, 1.571], [9.033, 10.659, 7.506], [3.738, 0.225, 0.68], [5.38, 8.564, 4.497], [6.902, 1.508, 7.752], [5.05, 5.746, 0.072], [0.353, 2.82, 9.485], [3.737, 4.344, 2.39], [3.111, 2.497, 10.212], [10.472, 3.658, 3.304], [3.659, 8.054, 6.884], [1.445, 6.47, 7.036], [6.321, 3.741, 1.5], [1.792, 8.04, 5.023], [0.379, 6.757, 9.693], [10.13, 8.675, 3.954], [9.501, 10.493, 2.215], [8.895, 5.793, 2.353], [1.146, 10.491, 1.018], [8.33, 5.082, 5.004], [10.368, 6.328, 4.902], [8.92, 8.377, 8.805], [7.141, 9.888, 9.097]], "Si": [[4.26, 7.002, 8.086], [2.01, 7.924, 6.651], [0.512, 7.556, 4.19], [8.357, 1.386, 7.064], [7.205, 0.766, 4.447], [6.341, 6.046, 9.884], [8.901, 9.322, 3.115], [0.321, 2.574, 7.82], [6.042, 2.63, 2.757], [6.659, 3.176, 10.607], [7.769, 6.75, 1.714], [2.043, 6.406, 9.958], [5.247, 7.057, 3.757], [3.29, 2.861, 2.832], [4.149, 1.257, 10.224], [10.359, 0.255, 0.98], [8.815, 10.02, 9.023], [2.354, 0.811, 4.508], [2.542, 7.228, 2.101], [0.446, 3.12, 1.978], [2.64, 10.277, 1.624]]}}, "structure_relaxed_by_dft": {"cubic_cell_side_angstrom": 10.71, "positions_angstrom": {"Al": [[0.491, 5.472, 8.1], [9.298, 6.78, 9.541], [3.151, 1.224, 7.535], [5.927, 0.129, 8.192], [8.108, 4.119, 8.022], [5.05, 5.251, 1.7], [4.588, 2.257, 5.384], [2.778, 4.351, 7.454], [7.117, 8.315, 8.004], [9.577, 5.054, 3.726], [5.315, 4.055, 7.778], [9.581, 2.068, 10.048], [1.749, 3.565, 10.318], [6.959, 8.788, 5.358], [4.638, 9.936, 5.563], [9.009, 6.283, 6.179], [1.138, 10.615, 6.475], [6.608, 4.731, 5.138]], "N": [[6.212, 6.522, 2.447], [9.604, 0.194, 10.154], [3.029, 2.392, 4.422], [7.806, 6.481, 10.678], [1.296, 1.281, 7.615], [2.006, 4.903, 9.139], [7.791, 9.895, 4.233], [5.893, 7.18, 8.655], [4.203, 5.443, 7.493], [4.011, 2.864, 7.09], [4.259, 0.423, 8.743], [6.567, 4.327, 9.267], [9.287, 5.623, 7.944], [9.265, 2.597, 7.821], [3.07, 0.078, 5.948], [5.613, 0.746, 5.069]], "O": [[0.758, 4.227, 0.896], [4.621, 1.986, 2.364], [7.879, 7.662, 6.36], [7.247, 1.618, 2.992], [2.767, 10.646, 3.186], [1.893, 2.358, 2.13], [3.738, 6.832, 3.137], [0.783, 0.534, 4.86], [8.176, 2.817, 10.609], [3.103, 7.389, 9.209], [5.61, 6.117, 5.003], [8.237, 1.551, 5.446], [10.319, 1.922, 1.128], [8.268, 8.253, 2.066], [6.796, 4.128, 6.768], [0.933, 3.94, 7.091], [2.456, 6.294, 0.781], [6.077, 9.467, 6.835], [5.647, 1.92, 10.474], [5.821, 3.432, 4.209], [1.09, 6.979, 2.79], [1.033, 9.058, 7.219], [2.863, 8.667, 1.577], [9.025, 10.639, 7.481], [3.744, 0.214, 0.691], [5.359, 8.559, 4.489], [6.895, 1.499, 7.754], [5.033, 5.74, 0.067], [0.333, 2.861, 9.467], [3.728, 4.342, 2.381], [3.082, 2.474, 10.204], [10.454, 3.628, 3.321], [3.654, 8.058, 6.869], [1.44, 6.466, 7.023], [6.309, 3.748, 1.494], [1.802, 8.03, 5.003], [0.386, 6.747, 9.681], [10.119, 8.662, 3.962], [9.497, 10.489, 2.22], [8.877, 5.754, 2.351], [1.148, 10.464, 1.015], [8.322, 5.08, 5.001], [10.361, 6.311, 4.894], [8.918, 8.359, 8.793], [7.14, 9.873, 9.084]], "Si": [[4.259, 6.995, 8.063], [2.004, 7.919, 6.635], [0.515, 7.541, 4.182], [8.343, 1.384, 7.046], [7.184, 0.762, 4.432], [6.328, 6.042, 9.867], [8.895, 9.314, 3.115], [0.319, 2.576, 7.806], [6.032, 2.633, 2.747], [6.641, 3.18, 10.586], [7.767, 6.733, 1.708], [2.049, 6.398, 9.937], [5.243, 7.052, 3.747], [3.283, 2.858, 2.829], [4.137, 1.245, 10.212], [10.348, 0.257, 0.977], [8.814, 10.004, 9.004], [2.346, 0.816, 4.507], [2.541, 7.201, 2.097], [0.445, 3.112, 1.984], [2.639, 10.252, 1.626]]}}, "run_times": ["melt and quench on the learned potential PET-MAD-S 1.6 (with VASP's single points, to correct its pressure), 6 runs (100 to 103 atoms): 3,246 to 6,123 s each on 4 vCPUs (AMD EPYC, Intel Xeon).", "r²SCAN+rVV10 relaxation in VASP, 6 runs (100 to 103 atoms): 180 to 487 s each on 16 vCPUs (AMD EPYC, Intel Xeon).", "r²SCAN response to a field in VASP, 4 runs (100 to 103 atoms): 414 to 1,197 s each on 16 vCPUs (AMD EPYC, Intel Xeon).", "r²SCAN+rVV10 force constants in VASP, 4 runs (100 to 103 atoms): 332 to 675 s each on 16 vCPUs (AMD EPYC, Intel Xeon).", "r²SCAN+rVV10 elastic constants in VASP, 6 runs (100 to 103 atoms): 463 to 1,079 s each on 16 vCPUs (AMD EPYC, Intel Xeon).", "HSE06 levels in VASP, 4 runs (100 to 103 atoms): 108 to 155 s each on 16 vCPUs (AMD EPYC).", "r²SCAN optical spectrum in VASP, 4 runs (100 to 103 atoms): 335 to 557 s each on 16 vCPUs (AMD EPYC)."]}